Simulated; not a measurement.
{"formula": "LiLaCe2N4", "space_group": "Cmcm", "property": "band gap under pressure", "method": {"name": "r²SCAN, from cells of slightly less and more volume with the shape and atoms relaxed, at 0 K", "program": "dft", "known_error": "In our tests of r²SCAN on nine mostly stiff crystals without moments, the gap's dE/d ln V was on average 1.0 eV from the measured one and its dE/dP 7 meV per GPa, though a soft crystal's error per GPa can be many times that."}, "values": {"gap_slope_with_pressure_meV_per_GPa": -35.7, "gap_slope_with_log_volume_eV": 4.75, "least_direct_gap_slope_with_log_volume_eV": 5.09, "hydrostatic_bulk_modulus_GPa": 133}, "structure": {"cell": {"a": 3.57, "b": 11.562, "c": 11.541}, "sites": [["Li", "4c", 0, 0.162, 0.25], ["La", "4c", 0, 0.897, 0.25], ["Ce", "8f", 0, 0.368, 0.5582], ["N", "4a", 0, 0, 0], ["N", "4c", 0, 0.5519, 0.25], ["N", "8f", 0, 0.2618, 0.1118]], "relaxed_in": "r²SCAN", "starting_structure": "a calculated one from the Alexandria database"}, "ground_state": {"method": "r²SCAN", "program": "dft", "energy_above_hull_meV_per_atom": 0, "band_gap_eV": 1.1, "magnetic_order": "none"}, "notes_on_the_results": {"notes": ["With 2% less and more volume (steps of 0.02 in ln V), and the shape and atoms relaxed, the pressure changes by +2.81 and −2.51 GPa, which is a bulk modulus of 133 GPa. Each 1% of volume changes a by 0.27%, b by 0.34% and c by 0.39%.", "The r²SCAN gap changes by −99 meV when squeezed and by +91 meV when stretched, so dE/d ln V is 4.75 eV and dE/dP is −35.7 meV per GPa.", "The least direct gap changes by −104 meV when squeezed and by +99 meV when stretched, so its dE/d ln V is 5.09 eV and its dE/dP is −38.3 meV per GPa.", "The remaining notes are on the crystal's structure and ground state.", "At its size, the gap in r²SCAN is typically 20 to 40% too narrow, by our tests, and can be under half the real one."]}, "run_times": {"this_property": ["r²SCAN relaxation in a fixed cell, 6 runs (16 atoms, 192 k-points): from 12 s (4 steps) to 46 s (5 steps) on 16 vCPUs, summing to 2.8 min.", "r²SCAN single point with band energies, 3 runs (16 atoms, bands at 31 k-points): from 14 s (48 k-points) to 36 s (96 k-points) on 4 vCPUs (Intel Xeon), summing to 64 s.", "Together these used 49 vCPU-minutes."]}}